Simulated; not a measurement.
{"formula": "Rb2ZrBr4F2", "space_group": "C2/m", "property": "spin–orbit splittings at the band edges", "method": {"name": "r²SCAN with spin–orbit coupling", "program": "dft", "known_error": "In our tests on 11 semiconductors with no atom heavier than tellurium, r²SCAN's split-off energies were typically 5% under the measured ones (in Carrier and Wei, arXiv:cond-mat/0403409), while its gaps are usually too narrow, and its spin splittings have had only one test against measurement (Sakano et al., arXiv:1205.3005)."}, "notes": ["The bands, and so the gap, were made self-consistent with spin–orbit coupling, with no atom moved.", "The crystal has an inversion, which with time reversal keeps every level twofold, so no band's spins are split.", "Coordinates of k are in the reciprocal axes of the conventional cell.", "The remaining notes are on the crystal's structure and ground state.", "The gap of a halide in r²SCAN+rVV10 is typically 25 to 35% too narrow, by our tests."], "structure": {"cell": {"a": 9.557, "b": 10.389, "c": 6.994, "beta": 130.44}, "sites": [["Rb", "4g", 0, 0.2058, 0], ["Zr", "2c", 0, 0, 0.5], ["Br", "4h", 0, 0.2555, 0.5], ["Br", "4i", 0.2977, 0, 0.9809], ["F", "4i", 0.1387, 0, 0.3793]], "relaxed_in": "r²SCAN+rVV10", "starting_structure": "a calculated one, made by putting other elements into a structure from the Materials Project or the Crystallography Open Database and relaxing it with the learned potential PET-OMat"}, "values": {"r²SCAN_gap_without_the_coupling_eV": 3.17, "r²SCAN_gap_with_the_coupling_eV": 3.15, "valence_top_at": "Γ", "conduction_bottom_at": "zone-boundary point k = (1, 0, −0.5)", "valence_spin_splitting_meV": 0, "valence_spin_splitting_coefficient_α_eV_Å": 0, "conduction_spin_splitting_meV": 0, "conduction_spin_splitting_coefficient_α_eV_Å": 0}, "ground_state": {"method": "r²SCAN+rVV10", "program": "dft", "energy_above_hull_meV_per_atom": 45, "magnetic_order": "none"}, "notes_on_the_results": {"notes": ["Without the coupling, neither edge is a threefold level that lies clear of the other bands, so no split-off energy is given."]}, "run_times": {"this_property": ["r²SCAN single point, 2 runs (9 atoms): 10 s (36 k-points) and 16 s (150 k-points) on 4 vCPUs (Intel Xeon).", "r²SCAN single point with band energies, 2 runs (9 atoms, 36 k-points): 11 s (bands at 10 k-points) and 24 s (bands at 79 k-points) on 4 vCPUs (Intel Xeon).", "r²SCAN+SOC single point with band energies (9 atoms, 36 k-points, with a search for the band edges over many further k-points): 5 s on 16 vCPUs (AMD EPYC).", "Together these used 5.4 vCPU-minutes."]}}